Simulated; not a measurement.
{"formula": "PbCrO4", "space_group": "Pnma", "property": "orbital make-up of the electronic states", "method": {"name": "r²SCAN, with Löwdin's projections of the states", "program": "our DFT code", "known_error": "In our tests on 61 crystals, our DFT code and VASP agreed within 0.05 eV on a centre and 1 point on a share nine times in ten, but another choice of orbitals often changes a share by 10 to 60% of itself, and typically moves a centre by 0.1 eV, or by 0.3 for an early metal's d and 0.7 for a metal's p."}, "notes": ["Our DFT code projects the states on free atoms' orbitals, made orthogonal by Löwdin's method, and our own script averages over energy, so counts and shares are approximate.", "A shell's centre is the mean energy of the middle 80% of its filled states, over all its element's atoms, and its marks are the means around their 10% and 90% points. Its count includes its share of the bonds, so a formally empty shell has one too.", "What a shell has below the lowest energy that is counted, as in the 2s bands of N, O and F, is left out, so its count can be short.", "Energies are from the valence-band top, and states are counted down to −12 eV, or −17 for Pb 6s. A shell may have gaps between its marks, so its centre is a mean and needn't be a level. Weight in a distant band can pull a mark far out, and the centre too.", "The shares of the highest filled and the lowest empty state are means over any states that are degenerate with them. Those within 0.3 eV can differ, since a flatter band nearby can outweigh that state.", "The rest of the states lies in shells that aren't named, such as most elements' outer s, or in no orbital, as between the atoms. Most metals' empty p shells aren't projected on, so their neighbours' counts and shares take in part of that weight.", "These states are calculated without spin–orbit coupling, which would split Pb 6p.", "The remaining notes are on the crystal's structure and ground state.", "A real form can lie above another if it is made at high pressure or temperature. DFT can also misrank two forms, as r²SCAN puts rutile above anatase, and hcp Co above bcc.", "The gap in r²SCAN is typically 20 to 30% too narrow, by our tests."], "values": {"filled_shells": {"Pb 6s": {"electrons_per_atom": 1.9, "centre_eV": -5.21, "lower_mark_eV": -7.0, "upper_mark_eV": -0.8}, "Pb 6p": {"electrons_per_atom": 0.7, "centre_eV": -3.5, "lower_mark_eV": -4.7, "upper_mark_eV": -1.2}, "Cr 3d": {"electrons_per_atom": 3.9, "centre_eV": -3.98, "lower_mark_eV": -5.0, "upper_mark_eV": -2.7}, "O 2p": {"electrons_per_atom": 4.7, "centre_eV": -2.49, "lower_mark_eV": -4.6, "upper_mark_eV": -0.8}}, "shares_within_0.3_eV_of_the_valence_band_top_percent": {"O 2p": 76, "Pb 6s": 17, "Cr 3d": 3, "Pb 6p": 2, "the rest": 2}, "shares_within_0.3_eV_of_the_conduction_band_bottom_percent": {"Cr 3d": 56, "O 2p": 24, "Pb 6p": 16, "the rest": 3}, "shares_of_the_highest_filled_state_percent": {"O 2p": 76, "Pb 6s": 18, "Cr 3d": 2, "Pb 6p": 2, "the rest": 2}, "shares_of_the_lowest_empty_state_percent": {"Cr 3d": 59, "Pb 6p": 21, "O 2p": 18, "the rest": 2}}, "structure": {"cell": {"a": 8.34, "b": 5.705, "c": 7.412}, "sites": [["Pb", "4c", 0.2052, 0.25, 0.1951], ["Cr", "4c", 0.056, 0.25, 0.6766], ["O", "4c", 0.2002, 0.25, 0.5272], ["O", "4c", 0.3815, 0.25, 0.9206], ["O", "8d", 0.0721, 0.0089, 0.7997]], "relaxed_in": "r²SCAN", "starting_structure": "a measured one from the Crystallography Open Database"}, "ground_state": {"method": "r²SCAN", "program": "our DFT code", "energy_above_hull_meV_per_atom": 21, "magnetic_order": "none"}, "notes_on_the_results": {"notes": ["The remaining notes are on the crystal's structure and ground state.", "The crystal lies 21 meV per atom above another structure of this formula, a measured one (COD 9015975) in space group P2_1/c."]}, "run_times": {"this_property": ["Our DFT code, r²SCAN single point with density of states (24 atoms, 60 k-points, 560-point k-mesh for the density of states): 32 s on 16 vCPUs (AMD EPYC)."]}}